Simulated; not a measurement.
{"formula": "LaRu2SiP", "space_group": "I4mm", "property": "plasma frequency and Fermi velocity", "method": {"name": "r²SCAN", "program": "The DFT code and BoltzTraP2 26.3.1", "known_error": "In our tests on 28 metals, its plasma frequencies missed the measured ones by 13% in the median and were mostly too high, most of all in the magnets Fe and FeSn, at 1.7 and 2.6 times the measured."}, "notes": ["BoltzTraP2 interpolated the bands from 210 irreducible k-points. The sums over the Fermi surface are at 300 K, without spin–orbit coupling. The plasma frequency is Drude's, unscreened. All electrons are taken to have one mean free path λ, which isn't calculated. Correlations that make electrons heavier are left out."], "values": {"plasma_frequency_eV": 4.01, "rms_fermi_velocity_1e5_m_per_s": 4.7, "resistivity_times_mean_free_path_1e-16_ohm_m2": 16.5, "lowest_plasma_frequency_eV": 3.26, "highest_plasma_frequency_eV": 5.2, "resistivity_times_mean_free_path_along_best_axis_1e-16_ohm_m2": 10.5, "resistivity_times_mean_free_path_along_worst_axis_1e-16_ohm_m2": 23.0}, "structure": {"cell": {"a": 4.149, "c": 10.145}, "sites": [["La", "2a", 0, 0, 0], ["Ru", "4b", 0, 0.5, 0.2443], ["Si", "2a", 0, 0, 0.3578], ["P", "2a", 0, 0, 0.6372]], "relaxed_in": "r²SCAN", "starting_structure": "a calculated one from the Open Quantum Materials Database"}, "ground_state": {"method": "r²SCAN", "program": "dft", "energy_above_hull_meV_per_atom": 0, "magnetic_order": "none"}, "notes_on_the_results": {"notes": ["The plasma frequency is 3.26 eV in the ab plane and 5.20 along c, with a root mean square of 4.01. On their own k-mesh, these sums have 0.49 states per eV and atom at the Fermi level.", "The resistivity times λ is 23.0 × 10⁻¹⁶ Ω m² in the ab plane and 10.5 along c, with a harmonic mean of 16.5."]}, "run_times": {"this_property": ["r²SCAN single point with band energies, 3 runs (5 atoms, 512 k-points): from 11 s (bands at 89 k-points) to 23 s (bands at 320 k-points) on 4 vCPUs (AMD EPYC), summing to 49 s.", "BoltzTraP2, band interpolation and Boltzmann transport, 2 runs (5 atoms, 4 bands): 7 s (89 irreducible k-points) and 7 s (210 irreducible k-points) on 4 vCPUs (AMD EPYC).", "Together these used 4.2 vCPU-minutes."]}}